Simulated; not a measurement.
{"property": "adsorption energy beyond DFT", "adsorbate": "SiCl4", "adsorbate_name": "silicon tetrachloride", "adsorbate_formula": "Cl4Si", "surface": "bare monoclinic HfO₂(-111)", "series": ["Adsorption of the chlorosilanes on bare monoclinic HfO₂(-111), changing the number of Cl", "Adsorption of the methylchlorosilanes on bare monoclinic HfO₂(-111), changing the number of Cl", "Adsorption of the compounds SiX4 on bare monoclinic HfO₂(-111), changing the ligands", "Adsorption of the compounds MCl4 on bare monoclinic HfO₂(-111), changing the central atom M", "Adsorption of SiCl4 on bare oxides, changing the oxide", "Adsorption of SiCl4 on bare HfO₂, changing its form and face", "Adsorption of SiCl4 on monoclinic HfO₂(-111), changing how the surface is ended"], "definition": "The energy of the slab with one adsorbate, less those of the relaxed clean slab and the free adsorbate, so that a negative one means binding. It has no zero-point, thermal or spin–orbit term.", "slab": "The slab was cut from the bulk crystal, with 3 trilayers, of which the lowest is held. Its back is bare and relaxed. Its cell has 72 O and 36 Hf, and one adsorbate on one side, which is 0.76 per nm².", "structures": "A value beyond DFT is from single points on r²SCAN+rVV10's lattice and structures, and not at its own minimum. The structure with the adsorbate is the lowest found in which it stays whole, from poses that learned potentials proposed. 2 of its Cl are each bonded to 1 Hf of the surface; its Si is bonded to 1 O of the surface.", "methods": {"RPA": "Exact exchange and the RPA's correlation on PBEsol's orbitals, with PAW, cutoffs of 570 eV for the orbitals and 200 eV for the response, and the DFT code's own corrections for that cutoff and for the mesh. It takes the whole slab, without spin, in a cell 24 Å high, with the Γ point, and the free adsorbate in a box. rSE adds renormalised single excitations.", "the functionals": "Plane-wave PAW DFT, with a dipole correction and Gaussian smearing of 0.01 eV, extrapolated to none. r²SCAN+rVV10 relaxed the slabs at a cutoff of 570 eV with the Γ point. rev-vdW-DF2, RPBE-D3, HSE06-D3 and ωB97M-V are self-consistent single points on those structures, at 510 eV (570 for ωB97M-V). D3 is the dftd3 library's, with zero damping for RPBE and Becke–Johnson damping for HSE06. The free adsorbate is in a box, at Γ. The DFT code's cutoffs are the middle of a smooth edge, and its single points have its search for lower electronic states. The slab's runs have no spin, and that with the adsorbate was tested for a magnetic state."}, "known_errors": {"beyond DFT": "This sort of face and adsorbate is unchecked against measurements. Against 13 measured energies of small molecules on bare TiO₂, RPA+rSE erred by 0.23 eV (29%) on average, nearly all by binding too strongly, which missed our marks; RPA erred by 0.06 eV (8%) on average, which met our marks; r²SCAN+rVV10 erred by 0.14 eV (18%) in the same cases. rSE can overshoot in bonds to a metal with an empty d shell. In 76 adsorptions on covalent faces, mostly weak ones (with a median of 0.4 eV), correcting a cluster to CCSD(T) moved RPA+rSE by 0.03 eV (6%) on average, and the RPA alone lay 0.09 eV (17%) from the result. In tests of convergence alone, a finer mesh or a higher response cutoff moved the RPA by 0.01 eV (1%) on average.", "the functionals": "Against 25 measured energies of small molecules on bare MgO, TiO₂ and ZnO, r²SCAN+rVV10 passed our check. It missed them by 0.12 eV on average (20% of their mean), always binding too strongly, and changes between like cases by 0.08 eV (23%). The other methods' errors in the energies were 9% in rev-vdW-DF2, 17% in RPBE-D3, 24% in HSE06-D3 and 19% in ωB97M-V. None of those adsorbates had Cl or Si, so this case counts as unchecked. In 76 adsorptions of molecules on silicon and, less often, its oxide and nitride, mostly weak ones, the mean differences from our values corrected to CCSD(T) were 8% (0.05 eV) for r²SCAN+rVV10, 10% for rev-vdW-DF2, 12% for ωB97M-V, 15% for RPBE-D3 and 17% for HSE06-D3. In 70 random cases, two searches that were at least as thorough as this one differed by over 0.05 eV in five (by up to 1.2 eV, or about 50%), and in a sixth only one of them found a minimum with the molecule whole. So a lower structure is missed in a few per cent or more. In 25 cases, 1.3 to 2 times the area moved the energy by 0.02 eV on average (1%), and 0.19 at most. In 27 cases on nine crystalline faces, a slab half as thick again moved it by 0.01 eV on average (1%) and 0.08 at most, but on rutile TiO₂(110) the thickness moved it by up to 0.3 eV (12%)."}, "notes": ["In r²SCAN+rVV10 the search also met a lower product of a reaction, so the whole adsorbate is at best metastable."], "adsorption_energy_eV": {"RPA+rSE": -1.74, "RPA": -1.52, "r²SCAN+rVV10": -1.8, "rev-vdW-DF2": -1.46, "RPBE-D3": -1.17, "HSE06-D3": -2.06, "ωB97M-V": -1.92}, "agreement": "All the methods agree on the sign.", "parts_of_RPA+rSE_eV": {"without_correlation": -0.19, "RPA_correlation": -1.33, "single_excitations": -0.22}, "structure": {"about": "In Å, from the slab's nearest atom, with z along the outward normal.", "cell_ang": [[11.87, 0.0, 0.0], [-4.945, 11.033, 0.0], [0.0, 0.0, 30.0]], "adsorbate": ["Si 0.21 0.24 1.65", "Cl 1.55 1.95 1.22", "Cl -1.89 0.89 1.70", "Cl 0.84 -1.75 1.94", "Cl 0.39 0.67 3.71"], "nearest_atoms_of_the_slab": ["O 0.00 0.00 0.00", "Hf -1.74 0.88 -0.95", "Hf 1.55 3.00 -1.40", "O 3.56 2.63 -0.74", "O -2.81 2.76 -0.54", "O -0.43 2.46 -1.15", "O -2.83 -1.08 -0.64", "O 2.84 -0.96 -0.54", "O 1.98 1.03 -1.99", "O -0.22 -2.50 -1.21", "Hf 1.04 -0.93 -1.59", "Hf 4.04 0.59 -1.21", "O 0.43 4.78 -1.09"]}, "run_times": ["the RPA on PBEsol's orbitals, in the DFT code (113 atoms): 73 s on one H200.", "the RPA on PBEsol's orbitals, in the DFT code (108 atoms): 78 s on one H100.", "the RPA on PBEsol's orbitals, for the free adsorbate, in the DFT code (5 atoms): 21 s on one H100."]}